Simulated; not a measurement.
{"formula": "NiTe2Se2", "space_group": "C2/m", "property": "band gap", "method": {"name": "HSE06, without phonons or spin–orbit coupling", "program": "dft", "known_error": "In our tests HSE06 left no gap in two magnets that are measured to have one of about 1 eV or more."}, "notes": ["The calculation keeps the crystal's symmetry, so it could miss a gap that needs orbitals or charges to order, or atoms to pair."], "caution": "The crystal's structure or ground state is in some doubt; see the notes after the results.", "structure": {"cell": {"a": 10.158, "b": 3.88, "c": 6.453, "beta": 95.17}, "sites": [["Ni", "2a", 0, 0, 0], ["Te", "4i", 0.3912, 0, 0.7805], ["Se", "4i", 0.1449, 0, 0.7282]], "relaxed_in": "r²SCAN+rVV10", "starting_structure": "a calculated one from the Alexandria database"}, "values": {"band_gap_eV": 0.0, "sizes_of_the_largest_moments_within_atomic_spheres_μB": {"Ni": 0.81}}, "ground_state": {"method": "r²SCAN+rVV10", "program": "dft", "energy_above_hull_meV_per_atom": 107, "band_gap_eV": 0.0, "band_gap_with_spin_orbit_eV": 0.0, "magnetic_order": "ferromagnetic", "kind_of_order_is_decided_in_this_method": false}, "notes_on_the_results": {"notes": ["Neither spin has a gap at the Fermi level in HSE06.", "The remaining notes are on the crystal's structure and ground state.", "The magnetic order is undecided, since the lowest states are too close to rank with confidence. DFT often gives a metal weak moments that the real one lacks, so this one's may not be real."]}, "run_times": {"this_property": ["HSE06 single point with band energies, 2 runs (5 atoms, 144 k-points, bands at 9 k-points, spin-polarised): 41 to 52 s each on 16 vCPUs (AMD EPYC).", "PBEsol+U single point, 6 runs (5 atoms, 30 k-points, spin-polarised): 5 to 7 s each on 4 vCPUs (AMD EPYC), summing to 37 s.", "PBEsol+U search for the lowest filling of the orbitals (5 atoms, 30 k-points, spin-polarised, light settings): 9 s on 4 vCPUs (AMD EPYC).", "Together these used 28 vCPU-minutes."]}}